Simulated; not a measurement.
{"formula": "HfRuGe", "space_group": "P-62m", "property": "relaxed structure and formation energy", "method": {"name": "r²SCAN", "program": "dft", "known_error": "On alloys and other crystals with few anions or none in our tests, it missed measured formation enthalpies by 0.05 eV per atom and volumes by 1.5% on average. Its competing phases and elements may have used one too. Put on one zero, their energies agreed within 0.13 meV per atom in nine of ten, but about one magnetic run in fifty ended in another state."}, "notes": ["A learned potential took the relaxation's first steps, and DFT finished it. No distortion of lower symmetry was looked for, except any that an order of spins or orbitals brings, so the crystal may be unstable against one.", "The values with spin–orbit coupling rest on a further run, with no atom moved. All the others leave it out.", "The hull is built from a list of measured and predicted phases of these elements, in the same method. Most of those were relaxed by a learned potential and then loosely by DFT, which in a few left the potential's cell as it was.", "In our tests the cohesive energies of 22 transition metals missed by 0.4 eV per atom on average, and a compound carries its elements' errors in proportion.", "The states at the Fermi level are averaged over about 0.1 eV.", "A label such as Ge1 counts that element's sites, in the structure's order.", "The formation energy is relative to hcp Hf, hcp Ru and diamond Ge.", "A real form can lie above another if it is made at high pressure or temperature. DFT can also misrank two forms, as r²SCAN puts rutile above anatase, and hcp Co above bcc."], "structure": {"cell": {"a": 6.712, "c": 3.735}, "sites": [["Hf", "3f", 0.4143, 0, 0], ["Ru", "3g", 0.7539, 0, 0.5], ["Ge", "1a", 0, 0, 0], ["Ge", "2d", "1/3", "2/3", 0.5]], "relaxed_in": "r²SCAN", "before_relaxation": {"source": "a calculated one from the Materials Project", "space_group": "P-62m", "cell": {"a": 6.704, "c": 3.733}, "sites": [["Hf", "3f", 0.4159, 0, 0], ["Ru", "3g", 0.7537, 0, 0.5], ["Ge", "1a", 0, 0, 0], ["Ge", "2d", "1/3", "2/3", 0.5]]}}, "values": {"formation_energy_eV_per_atom": -0.794, "energy_above_hull_meV_per_atom": 20, "cohesive_energy_eV_per_atom": 6.31, "band_gap_eV": 0.0, "states_at_fermi_level_per_eV_per_atom": 0.36, "unenhanced_sommerfeld_coefficient_mJ_per_K2_per_mol_of_atoms": 0.84, "density_g_per_cm3": 12.04, "volume_Å3_per_atom": 16.19, "magnetic_order": "none", "formation_energy_with_spin_orbit_eV_per_atom": -0.796, "band_gap_with_spin_orbit_eV": 0.0, "states_at_fermi_level_with_spin_orbit_per_eV_per_atom": 0.36, "dimensions_of_bonding": 3, "is_polar": false, "nearest_neighbours_Å": {"Ru–Ge": 2.49, "Hf–Ge": 2.75}, "neighbours": {"Hf": "5 Ge (4 at 2.75 and 1 at 2.78 Å), 6 Ru (2 at 2.95 and 4 at 3.06 Å) and 4 Hf at 3.50 Å", "Ru": "4 Ge (2 at 2.49 and 2 at 2.58 Å), 2 Ru at 2.86 Å and 6 Hf (2 at 2.95 and 4 at 3.06 Å)", "Ge1": "6 Ru at 2.49 Å and 3 Hf at 2.78 Å", "Ge2": "3 Ru at 2.58 Å and 6 Hf at 2.75 Å"}, "shortest_distances_of_other_pairs_Å": {"Ge–Ge": 3.73}, "lowest_mixture_of_other_formulas": [{"formula": "Ru2HfGe", "space_group": "Fm-3m", "share_of_atoms": 0.606, "formation_energy_eV_per_atom": -0.694, "structure_is_from": "the Materials Project"}, {"formula": "Hf5Ge4", "space_group": "Pnma", "share_of_atoms": 0.273, "formation_energy_eV_per_atom": -0.763, "structure_is_from": "the Materials Project"}, {"formula": "HfRuGe2", "space_group": "Pbam", "share_of_atoms": 0.121, "formation_energy_eV_per_atom": -0.576, "structure_is_from": "the Materials Project"}], "energy_above_that_mixture_meV_per_atom": -96}, "notes_on_the_results": {"notes": ["The crystal lies 20 meV per atom above another structure of this formula, one built by analogy with a form of ZrRuGe, in space group Ima2. That structure has a formation energy of −0.815 eV per atom and 16.1 Å³ per atom, and is listed with 18 atoms in its primitive cell. On its own mesh of k-points, that structure's gap is zero in r²SCAN.", "The relaxed crystal is itself among the listed phases, one from the Materials Project, and the Materials Project or the COD lists a sample in its space group.", "No lower state came from starting with parallel or opposed spins."]}, "run_times": {"relaxation_and_ground_state": ["r²SCAN single point, 9 runs: from 9 s (9 atoms, 270 k-points, light settings) to 44 s (18 atoms, 135 k-points, spin-polarised, light settings) on 4 vCPUs (AMD EPYC), summing to 3.5 min.", "r²SCAN single point, 3 runs (18 atoms, 180 k-points, spin-polarised, light settings): 31 to 51 s each on 16 vCPUs (AMD EPYC), summing to 2.1 min.", "r²SCAN relaxation (9 atoms, 360 k-points, 6 steps): 29 s on 4 vCPUs (AMD EPYC).", "r²SCAN single point with band energies (9 atoms, 396 k-points, bands at 148 k-points): 13 s on 16 vCPUs (AMD EPYC).", "r²SCAN single point with density of states (9 atoms, 200 k-points, 1,600-point k-mesh for the density of states): 25 s on 4 vCPUs (AMD EPYC).", "r²SCAN+SOC single point with density of states (9 atoms, 200 k-points, 1,600-point k-mesh for the density of states): 36 s on 16 vCPUs (AMD EPYC).", "Together these used 65 vCPU-minutes."]}}